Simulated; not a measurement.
{"material": "Mo₃Si on ZnSe(001)", "family": "semiconductors under one contact", "design": {"semiconductor": "ZnSe", "face": "(001)", "contact": "Mo3Si"}, "name": "Mo₃Si on ZnSe(001)", "semiconductor": "ZnSe", "semiconductor_face": "(001)", "contact": "Mo3Si", "contact_structure": "A15", "contact_space_group": "Pm-3n", "spin": "none, so any magnetic order is left out", "terminating_element": null, "segregated_element": null, "method": "Periodic cells of alternating semiconductor and contact, each with two interfaces and its own orientation of the contact, which takes the strain. The learned potential PET-MAD chose each cell's endings and arrangement. Our DFT code then relaxed all but the semiconductor's middle in r²SCAN (PAW, 480 eV). A barrier joins r²SCAN's Fermi level to the bulk's HSE06 band edges through the electrostatic potential in that middle, with spin–orbit coupling in the valence edge. It and the interface energy are means of the cell's two interfaces. The interface energy is against the bulk semiconductor and the strained contact, whose strain energy is the learned potential's, at the chemical potentials given, which are in the middle of any range that is left free, and against the pure element for any added atoms. That with no reservoir has each cell at the potentials that favour it least, of those that the two crystals allow. A relaxation has settled once its forces are under 0.12 eV/Å and the next step promises under 0.03 eV, or once they are under 0.35 eV/Å and two steps have gained under 0.03 eV.", "check_against_measurements": {"summary": "The calculated electron barriers were compared with 84 published values, for cleanly laid metals and a few silicides on 16 semiconductors, and their difference between two semiconductors under one contact was 0.42 eV off (root mean square), or 0.38 eV without two partly finished cases. Diamond, SiC, GaN and ZnO were then set aside, as their barriers had been 0.6 to 1.2 eV off in separate checks of changing the contact, and on the other eleven it was 0.30 eV off, against 0.58 eV for predicting none, with barriers that were 0.16 eV too low on average, and nearly 0.4 eV on ZnS, ZnTe and CdTe. The difference between two contacts on one III–V crystal was worse than predicting none, and so was that between two nitrides or other such compounds on Si or Ge. On Ge, counting a later comparison, six of the seven contacts that were calculated under 0.35 eV measure 0.49 to 0.60. The ordered alloys, InAs, GaSb, AlSb, AlP, BP, BAs, BeTe, CdSe, the polar faces of CdS, compound contacts on any of these but Si and Ge, hole barriers, interface energies and the effect of changing the face are unchecked.", "properties": {"electron barrier": {"bar": "missed, with an error in a change of 0.42 eV, against a bar of 0.40 and 1.50 for predicting no change, once two partly finished cases are counted", "least_change_taken_as_resolved": "0.45 eV"}}, "failed": {"a barrier's change between two contacts on one III–V crystal": "an error in a change of 0.22 eV, against a bar of 0.40 and 0.17 for predicting no change", "a barrier's change between two nitrides or other such compounds on Si or Ge": "an error in a change of 0.36 eV, against a bar of 0.40 and 0.26 for predicting no change"}}, "notes": ["with one cell, the barrier is that of the arrangement found, and another search could give a different one", "every interface is clean and at 0 K; the search lets the outer 3 to 4 Å of each crystal mix, which for a reactive metal can take up most or all of the contact, as that may be only 11 Å thick", "the search is short and can miss the lowest arrangement, and the barriers have no image lowering or band bending", "the k-mesh is shifted to leave out the zone's centre, so states at a band's very edge aren't sampled; a negative barrier means that the Fermi level lies in the band, and its size is rough", "VASP supplied the band edges' small steps from the k-mesh to the true extrema, and the spin–orbit shift"], "caution": "Some of these results are doubtful; see the notes after them.", "electron_barrier_eV": 1.37, "hole_barrier_eV": 0.92, "hse06_band_gap_eV": 2.29, "interface_energy_J_per_m2": 1.8, "interface_energy_with_no_reservoir_J_per_m2": 2.41, "values_are": "means over the cells", "cells_without_a_result": 0, "barrier_standard_error_eV": 0.36, "barrier_standard_error_is": "from the difference between a cell's two interfaces", "chemical_potentials_against_the_elements_eV": {"Zn": -0.85, "Se": -0.85, "Mo": -0.22, "Si": -0.66}, "cells": [{"contact_face": "(110)", "contact_strains_percent": [0.5, -5.3], "area_angstrom2": 96.3, "formula": "Mo66Se55Si24Zn48", "electron_barrier_eV": 1.37, "hole_barrier_eV": 0.92, "interface_energy_J_per_m2": 1.8, "rough_electron_barriers_at_the_semiconductors_upper_and_lower_faces_from_the_field_in_its_middle_eV": [1.02, 1.73], "k_mesh": [4, 2, 1], "largest_force_eV_per_angstrom": 0.084, "relaxation_settled": true, "thickest_mixed_layer_angstrom": 0.0, "contact_atoms": 90, "contact_atoms_over_3.6_angstrom_from_the_semiconductors": 63, "structure_from_the_learned_potential": {"lattice_angstrom": [[8.015, 0.0, 0.0], [0.0, 12.022, 0.0], [-0.174, 0.489, 38.943]], "species": ["Mo", "Mo", "Mo", "Mo", "Mo", "Mo", "Mo", "Mo", "Mo", "Mo", "Mo", "Mo", "Si", "Si", "Si", "Si", "Si", "Si", "Mo", "Mo", "Mo", "Mo", "Mo", "Mo", "Se", "Se", "Se", "Se", "Se", "Se", "Se", "Zn", "Zn", "Zn", "Zn", "Zn", "Se", "Se", "Se", "Se", "Se", "Se", "Zn", "Zn", "Zn", "Zn", "Zn", "Zn", "Se", "Se", "Se", "Se", "Se", "Se", "Zn", "Zn", "Zn", "Zn", "Zn", "Zn", "Se", "Se", "Se", "Se", "Se", "Se", "Zn", "Zn", "Zn", "Zn", "Zn", "Zn", "Se", "Se", "Se", "Se", "Se", "Se", "Zn", "Zn", "Zn", "Zn", "Zn", "Zn", "Se", "Se", "Se", "Se", "Se", "Se", "Zn", "Zn", "Zn", "Zn", "Zn", "Zn", "Se", "Se", "Se", "Se", "Se", "Se", "Zn", "Zn", "Zn", "Zn", "Zn", "Zn", "Se", "Se", "Se", "Se", "Se", "Se", "Zn", "Zn", "Zn", "Zn", "Zn", "Zn", "Se", "Se", "Se", "Se", "Se", "Se", "Zn", "Mo", "Mo", "Mo", "Mo", "Mo", "Mo", "Si", "Si", "Si", "Si", "Si", "Si", "Mo", "Mo", "Mo", "Mo", "Mo", "Mo", "Mo", "Mo", "Mo", "Mo", "Mo", "Mo", "Mo", "Mo", "Mo", "Mo", "Mo", "Mo", "Si", "Si", "Si", "Si", "Si", "Si", "Mo", "Mo", "Mo", "Mo", "Mo", "Mo", "Mo", "Mo", "Mo", "Mo", "Mo", "Mo", "Mo", "Mo", "Mo", "Mo", "Mo", "Mo", "Si", "Si", "Si", "Si", "Si", "Si", "Mo", "Mo", "Mo", "Mo", "Mo", "Mo"], "cartesian_positions_angstrom": [[7.511, 7.538, -15.894], [4.837, 11.51, -15.897], [2.139, 3.493, -15.851], [3.502, 1.506, -15.853], [0.82, 5.509, -15.83], [6.182, 9.514, -15.846], [4.786, 3.956, -14.987], [2.169, 7.984, -14.937], [7.514, 11.949, -14.954], [7.532, 3.008, -14.926], [2.224, 11.083, -14.931], [4.812, 7.052, -14.769], [6.818, 5.595, -14.219], [5.541, 1.361, -14.206], [0.282, 9.538, -14.226], [4.158, 9.555, -14.161], [1.492, 1.462, -14.12], [2.8, 5.445, -14.101], [0.632, 6.938, -13.252], [6.163, 10.868, -13.22], [3.351, 2.924, -13.214], [6.442, 8.162, -13.161], [3.747, 0.06, -13.112], [1.004, 3.907, -13.023], [6.097, 3.75, -12.77], [4.711, 6.813, -11.959], [7.637, 9.795, -11.352], [0.284, 1.946, -11.284], [3.849, 10.242, -11.301], [0.66, 5.678, -11.137], [3.954, 1.706, -11.084], [6.355, 6.038, -10.135], [6.234, 2.032, -9.939], [1.971, 9.989, -9.71], [5.796, 10.047, -9.757], [1.976, 2.052, -9.588], [6.053, 4.083, -8.609], [1.964, 7.897, -8.616], [5.981, 7.944, -8.541], [6.016, 0.052, -8.438], [2.085, 4.133, -8.491], [1.944, 11.986, -8.356], [3.903, 7.969, -7.159], [0.089, 4.042, -7.155], [0.045, 8.014, -7.151], [4.026, 4.029, -7.119], [4.002, -0.004, -7.012], [7.97, 12.013, -6.959], [4.02, 2.026, -5.655], [4.015, 6.016, -5.656], [4.014, 9.973, -5.673], [-0.01, 2.051, -5.656], [-0.007, 6.024, -5.672], [-0.012, 9.975, -5.643], [6.011, 10.018, -4.25], [6.011, 2.004, -4.25], [6.011, 6.011, -4.25], [2.004, 10.018, -4.25], [2.004, 2.004, -4.25], [2.004, 6.011, -4.25], [6.011, 12.022, -2.834], [6.011, 4.007, -2.834], [6.011, 8.014, -2.834], [2.004, 12.022, -2.834], [2.004, 4.007, -2.834], [2.004, 8.014, -2.834], [0.0, 8.014, -1.417], [0.0, 0.0, -1.417], [0.0, 4.007, -1.417], [4.007, 8.014, -1.417], [4.007, 0.0, -1.417], [4.007, 4.007, -1.417], [0.0, 10.018, 0.0], [0.0, 2.004, 0.0], [0.0, 6.011, 0.0], [4.007, 10.018, 0.0], [4.007, 2.004, 0.0], [4.007, 6.011, 0.0], [2.004, 6.011, 1.417], [2.004, 10.018, 1.417], [2.004, 2.004, 1.417], [6.011, 6.011, 1.417], [6.011, 10.018, 1.417], [6.011, 2.004, 1.417], [2.004, 8.014, 2.834], [2.004, 12.022, 2.834], [2.004, 4.007, 2.834], [6.011, 8.014, 2.834], [6.011, 12.022, 2.834], [6.011, 4.007, 2.834], [4.007, 4.007, 4.25], [4.007, 8.014, 4.25], [4.007, 0.0, 4.25], [0.0, 4.007, 4.25], [0.0, 8.014, 4.25], [0.0, 0.0, 4.25], [4.027, 6.006, 5.668], [4.037, 10.024, 5.689], [4.017, 2.003, 5.663], [-0.013, 6.01, 5.663], [-0.033, 10.012, 5.689], [-0.023, 2.008, 5.668], [2.002, 5.987, 7.041], [2.003, 2.027, 7.042], [2.002, 10.016, 7.045], [5.997, 2.015, 7.104], [6.022, 5.998, 7.105], [6.01, 10.018, 7.171], [1.944, 0.017, 8.434], [2.059, 7.994, 8.435], [2.0, 4.007, 8.472], [6.004, 4.006, 8.545], [5.996, 7.967, 8.582], [6.024, 0.046, 8.582], [3.918, 0.059, 9.839], [0.085, 7.957, 9.841], [0.018, 3.876, 9.932], [3.977, 4.143, 9.937], [3.944, 7.748, 9.998], [0.062, 0.265, 9.998], [3.948, 9.993, 11.164], [0.067, 10.042, 11.17], [0.308, 5.963, 11.278], [3.696, 2.051, 11.278], [8.012, 2.106, 11.576], [4.003, 5.909, 11.584], [2.006, 10.014, 12.712], [2.031, 2.708, 13.263], [1.966, 5.296, 13.265], [7.195, 9.42, 13.444], [4.821, 10.607, 13.447], [4.57, 1.326, 13.512], [7.446, 6.679, 13.515], [7.995, 4.017, 14.34], [4.022, 3.986, 14.342], [6.699, 0.005, 14.356], [5.32, 8.003, 14.359], [2.642, 0.01, 14.363], [1.361, 7.996, 14.366], [3.308, 6.444, 15.118], [0.69, 1.558, 15.117], [3.368, 9.535, 15.137], [0.631, 10.488, 15.137], [6.03, 5.533, 15.139], [5.985, 2.471, 15.142], [3.326, 1.994, 16.034], [0.674, 6.006, 16.037], [2.0, 4.002, 16.046], [6.007, 10.011, 16.082], [4.668, 12.004, 16.1], [7.347, 8.019, 16.105], [2.0, 11.509, 16.932], [4.658, 7.495, 16.927], [7.341, 3.502, 16.934], [7.353, 0.503, 16.925], [1.999, 8.51, 16.937], [4.674, 4.502, 16.934], [3.997, 10.001, 17.809], [6.675, 6.002, 17.796], [1.327, 2.0, 17.792], [8.019, 10.02, 17.811], [2.672, 6.004, 17.801], [5.341, 2.002, 17.793], [5.998, 8.5, 18.69], [0.667, 4.506, 18.682], [3.33, 0.503, 18.68], [6.013, 11.513, 18.685], [0.667, 7.493, 18.688], [3.332, 3.496, 18.673], [4.667, 5.999, 19.566], [7.343, 1.996, 19.559], [2.002, 10.007, 19.562], [3.334, 7.999, 19.588], [6.006, 3.999, 19.587], [0.665, 12.014, 19.573], [7.344, 9.501, 20.457], [2.0, 5.5, 20.483], [4.671, 1.488, 20.458], [4.67, 10.511, 20.455], [7.339, 6.506, 20.467], [1.993, 2.504, 20.462], [1.34, 7.994, 21.352], [3.995, 3.998, 21.333], [6.687, 12.01, 21.337], [5.319, 7.997, 21.366], [7.995, 4.002, 21.347], [2.663, 12.016, 21.33], [3.342, 6.494, 22.269], [6.013, 2.493, 22.212], [0.695, 10.515, 22.188], [3.332, 9.492, 22.215], [5.986, 5.51, 22.225], [0.664, 1.497, 22.206]]}, "structure_relaxed_in_r2scan": {"lattice_angstrom": [[8.015, 0.0, 0.0], [0.0, 12.022, 0.0], [-0.159, 0.504, 38.959]], "species": ["Mo", "Mo", "Mo", "Mo", "Mo", "Mo", "Mo", "Mo", "Mo", "Mo", "Mo", "Mo", "Si", "Si", "Si", "Si", "Si", "Si", "Mo", "Mo", "Mo", "Mo", "Mo", "Mo", "Se", "Se", "Se", "Se", "Se", "Se", "Se", "Zn", "Zn", "Zn", "Zn", "Zn", "Se", "Se", "Se", "Se", "Se", "Se", "Zn", "Zn", "Zn", "Zn", "Zn", "Zn", "Se", "Se", "Se", "Se", "Se", "Se", "Zn", "Zn", "Zn", "Zn", "Zn", "Zn", "Se", "Se", "Se", "Se", "Se", "Se", "Zn", "Zn", "Zn", "Zn", "Zn", "Zn", "Se", "Se", "Se", "Se", "Se", "Se", "Zn", "Zn", "Zn", "Zn", "Zn", "Zn", "Se", "Se", "Se", "Se", "Se", "Se", "Zn", "Zn", "Zn", "Zn", "Zn", "Zn", "Se", "Se", "Se", "Se", "Se", "Se", "Zn", "Zn", "Zn", "Zn", "Zn", "Zn", "Se", "Se", "Se", "Se", "Se", "Se", "Zn", "Zn", "Zn", "Zn", "Zn", "Zn", "Se", "Se", "Se", "Se", "Se", "Se", "Zn", "Mo", "Mo", "Mo", "Mo", "Mo", "Mo", "Si", "Si", "Si", "Si", "Si", "Si", "Mo", "Mo", "Mo", "Mo", "Mo", "Mo", "Mo", "Mo", "Mo", "Mo", "Mo", "Mo", "Mo", "Mo", "Mo", "Mo", "Mo", "Mo", "Si", "Si", "Si", "Si", "Si", "Si", "Mo", "Mo", "Mo", "Mo", "Mo", "Mo", "Mo", "Mo", "Mo", "Mo", "Mo", "Mo", "Mo", "Mo", "Mo", "Mo", "Mo", "Mo", "Si", "Si", "Si", "Si", "Si", "Si", "Mo", "Mo", "Mo", "Mo", "Mo", "Mo"], "cartesian_positions_angstrom": [[7.499, 7.532, -15.911], [4.816, 11.506, -15.908], [2.115, 3.487, -15.882], [3.479, 1.506, -15.885], [0.797, 5.502, -15.844], [6.16, 9.5, -15.86], [4.754, 3.953, -14.984], [2.156, 7.99, -14.945], [7.484, 11.963, -14.899], [7.514, 2.996, -14.9], [2.228, 11.065, -14.935], [4.796, 7.041, -14.754], [6.814, 5.609, -14.187], [5.504, 1.363, -14.204], [0.283, 9.562, -14.219], [4.149, 9.548, -14.108], [1.48, 1.434, -14.12], [2.767, 5.446, -14.107], [0.648, 6.928, -13.206], [6.178, 10.815, -13.183], [3.326, 2.924, -13.204], [6.466, 8.121, -13.181], [3.719, 0.109, -13.075], [1.005, 3.901, -13.018], [6.093, 3.763, -12.78], [4.76, 6.864, -11.88], [7.667, 9.778, -11.338], [0.271, 1.899, -11.276], [3.921, 10.258, -11.331], [0.668, 5.642, -11.117], [3.937, 1.753, -11.059], [6.363, 6.012, -10.11], [6.251, 2.041, -9.917], [1.966, 10.012, -9.737], [5.85, 10.036, -9.718], [1.934, 2.075, -9.57], [6.05, 4.073, -8.581], [1.979, 7.906, -8.651], [5.985, 7.936, -8.519], [6.015, 0.056, -8.438], [2.076, 4.16, -8.484], [1.957, 11.992, -8.365], [3.892, 7.978, -7.156], [0.09, 4.047, -7.136], [0.067, 8.02, -7.16], [4.015, 4.029, -7.103], [4.004, -0.006, -7.008], [7.976, 12.013, -6.96], [4.02, 2.024, -5.654], [4.013, 6.022, -5.657], [4.014, 9.975, -5.671], [-0.007, 2.048, -5.655], [-0.002, 6.035, -5.673], [-0.009, 9.977, -5.645], [6.011, 10.018, -4.25], [6.011, 2.004, -4.25], [6.011, 6.011, -4.25], [2.004, 10.018, -4.25], [2.004, 2.004, -4.25], [2.004, 6.011, -4.25], [6.011, 12.022, -2.834], [6.011, 4.007, -2.834], [6.011, 8.014, -2.834], [2.004, 12.022, -2.834], [2.004, 4.007, -2.834], [2.004, 8.014, -2.834], [0.0, 8.014, -1.417], [0.0, 0.0, -1.417], [0.0, 4.007, -1.417], [4.007, 8.014, -1.417], [4.007, 0.0, -1.417], [4.007, 4.007, -1.417], [0.0, 10.018, 0.0], [0.0, 2.004, 0.0], [0.0, 6.011, 0.0], [4.007, 10.018, 0.0], [4.007, 2.004, 0.0], [4.007, 6.011, 0.0], [2.004, 6.011, 1.417], [2.004, 10.018, 1.417], [2.004, 2.004, 1.417], [6.011, 6.011, 1.417], [6.011, 10.018, 1.417], [6.011, 2.004, 1.417], [2.004, 8.014, 2.834], [2.004, 12.022, 2.834], [2.004, 4.007, 2.834], [6.011, 8.014, 2.834], [6.011, 12.022, 2.834], [6.011, 4.007, 2.834], [4.007, 4.007, 4.25], [4.007, 8.014, 4.25], [4.007, 0.0, 4.25], [0.0, 4.007, 4.25], [0.0, 8.014, 4.25], [0.0, 0.0, 4.25], [4.03, 6.003, 5.668], [4.042, 10.024, 5.685], [4.021, 2.005, 5.667], [-0.014, 6.009, 5.667], [-0.035, 10.011, 5.685], [-0.023, 2.01, 5.668], [2.004, 5.978, 7.032], [2.003, 2.035, 7.032], [2.003, 10.018, 7.02], [6.001, 2.02, 7.107], [6.021, 5.992, 7.107], [6.011, 10.018, 7.17], [1.944, 0.014, 8.413], [2.064, 7.999, 8.412], [2.003, 4.006, 8.476], [6.011, 4.006, 8.567], [5.979, 7.967, 8.579], [6.041, 0.045, 8.58], [3.924, 0.06, 9.796], [0.082, 7.953, 9.792], [0.034, 3.851, 9.945], [3.974, 4.16, 9.945], [3.921, 7.761, 9.99], [0.086, 0.253, 9.988], [3.937, 10.016, 11.149], [0.061, 10.016, 11.147], [0.285, 5.974, 11.249], [3.724, 2.039, 11.252], [8.058, 2.071, 11.576], [3.963, 5.941, 11.575], [2.0, 10.019, 12.688], [2.063, 2.761, 13.225], [1.944, 5.253, 13.227], [7.178, 9.42, 13.426], [4.832, 10.597, 13.438], [4.563, 1.335, 13.5], [7.452, 6.684, 13.49], [7.996, 3.991, 14.361], [4.02, 4.027, 14.364], [6.692, 0.005, 14.371], [5.324, 7.999, 14.372], [2.638, 0.047, 14.386], [1.355, 7.963, 14.393], [3.328, 6.464, 15.122], [0.673, 1.552, 15.12], [3.351, 9.542, 15.102], [0.646, 10.487, 15.104], [6.047, 5.544, 15.123], [5.972, 2.469, 15.119], [3.332, 2.002, 16.058], [0.672, 6.011, 16.061], [1.998, 4.004, 16.061], [6.01, 10.018, 16.117], [4.668, 12.002, 16.127], [7.345, 8.025, 16.131], [1.985, 11.503, 16.939], [4.647, 7.481, 16.951], [7.32, 3.496, 16.941], [7.365, 0.529, 16.946], [2.014, 8.529, 16.951], [4.691, 4.516, 16.942], [4.003, 10.005, 17.823], [6.68, 6.013, 17.806], [1.338, 2.009, 17.801], [8.016, 10.022, 17.828], [2.661, 5.998, 17.808], [5.332, 1.993, 17.802], [5.999, 8.508, 18.711], [0.65, 4.504, 18.694], [3.32, 0.499, 18.703], [6.018, 11.514, 18.71], [0.678, 7.502, 18.704], [3.347, 3.503, 18.687], [4.669, 6.006, 19.58], [7.337, 1.998, 19.566], [2.003, 10.009, 19.586], [3.33, 8.002, 19.603], [6.005, 4.006, 19.598], [0.668, 12.02, 19.596], [7.344, 9.513, 20.474], [2.003, 5.509, 20.496], [4.676, 1.497, 20.476], [4.668, 10.51, 20.468], [7.335, 6.516, 20.478], [1.979, 2.501, 20.462], [1.34, 8.002, 21.362], [3.987, 4.002, 21.336], [6.68, 12.019, 21.365], [5.32, 7.998, 21.37], [7.995, 4.005, 21.346], [2.67, 12.024, 21.344], [3.347, 6.522, 22.277], [6.016, 2.52, 22.226], [0.689, 10.541, 22.203], [3.342, 9.483, 22.237], [5.986, 5.513, 22.235], [0.65, 1.494, 22.225]]}}], "notes_on_the_results": {"notes": ["in cell 1 the two interfaces together are rich in the semiconductor's anions, as the search could choose among a face's endings and add atoms; a real contact with fewer to draw on could have another barrier", "the search could add or remove atoms at the chemical potentials given, as if from a reservoir, and the interface energy includes what that gained; had the two crystals been their only source, with pure elements left over, the same cells would give 2.41 J/m², or less if those elements reacted in turn", "the calculated gap is 0.2 to 0.4 eV narrower than the measured one"]}, "run_times": ["structure search with the learned potential PET-MAD (193 atoms): 995 s on 16 vCPUs (AMD EPYC).", "r²SCAN relaxation in our DFT code (193 atoms): 247 s on 60 vCPUs (Intel Xeon).", "r²SCAN single point in our DFT code (193 atoms): 444 s on 60 vCPUs (Intel Xeon)."]}